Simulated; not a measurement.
{"formula": "YMgAgAu", "space_group": "F-43m", "property": "relaxed structure and formation energy", "method": {"name": "r²SCAN", "program": "our DFT code", "known_error": "On alloys and other crystals with few anions or none in our tests, it missed measured formation enthalpies by 0.05 eV per atom and volumes by 1.5% on average. Its competing phases and elements may have used any of our builds. Put on one zero, their energies agreed within 0.13 meV per atom in nine of ten, but about one magnetic run in fifty ended in another state."}, "notes": ["A learned potential took the relaxation's first steps, and DFT finished it. No distortion of lower symmetry was looked for, except any that an order of spins or orbitals brings, so the crystal may be unstable against one.", "The values with spin–orbit coupling rest on a further run, with no atom moved. All the others leave it out. In our tests on six compounds, our DFT code and VASP differed by 0.01 eV per atom on average in the coupling's effect on the formation energy.", "The hull is built from a list of measured and predicted phases of these elements, in the same method. Most of those were relaxed by a learned potential and then loosely by DFT, which in a few left the potential's cell as it was.", "In our tests the cohesive energies of 22 transition metals missed by 0.4 eV per atom on average, and a compound carries its elements' errors in proportion.", "The states at the Fermi level are averaged over about 0.1 eV.", "The formation energy is relative to hcp Y (ferromagnetic in r²SCAN, unlike the real metal; the moments lower that metal by about 40 meV per Y atom), hcp Mg, fcc Ag and fcc Au.", "Our list of phases has no other structure of this formula, so none was compared."], "structure": {"cell": {"a": 6.919}, "sites": [["Y", "4a", 0, 0, 0], ["Mg", "4b", 0.5, 0.5, 0.5], ["Ag", "4c", 0.25, 0.25, 0.25], ["Au", "4d", 0.75, 0.75, 0.75]], "relaxed_in": "r²SCAN", "before_relaxation": {"source": "a calculated one from the Alexandria database", "space_group": "F-43m", "cell": {"a": 6.972}, "sites": [["Y", "4a", 0, 0, 0], ["Mg", "4b", 0.5, 0.5, 0.5], ["Ag", "4c", 0.25, 0.25, 0.25], ["Au", "4d", 0.75, 0.75, 0.75]]}}, "values": {"formation_energy_eV_per_atom": -0.565, "energy_above_hull_meV_per_atom": 19, "cohesive_energy_eV_per_atom": 3.6, "band_gap_eV": 0.0, "states_at_fermi_level_per_eV_per_atom": 0.54, "unenhanced_sommerfeld_coefficient_mJ_per_K2_per_mol_of_atoms": 1.28, "density_g_per_cm3": 8.38, "volume_Å3_per_atom": 20.71, "magnetic_order": "none", "formation_energy_with_spin_orbit_eV_per_atom": -0.578, "band_gap_with_spin_orbit_eV": 0.0, "states_at_fermi_level_with_spin_orbit_per_eV_per_atom": 0.55, "dimensions_of_bonding": 3, "is_polar": false, "nearest_neighbours_Å": {"Mg–Ag": 3.0, "Y–Ag": 3.0, "Y–Au": 3.0}, "neighbours": {"Y": "4 Ag at 3.00 Å, 4 Au at 3.00 Å and 6 Mg at 3.46 Å", "Mg": "4 Ag at 3.00 Å, 4 Au at 3.00 Å and 6 Y at 3.46 Å", "Ag": "4 Y at 3.00 Å, 4 Mg at 3.00 Å and 6 Au at 3.46 Å", "Au": "4 Y at 3.00 Å, 4 Mg at 3.00 Å and 6 Ag at 3.46 Å"}, "lowest_mixture_of_other_formulas": [{"formula": "MgAg", "space_group": "Pm-3m", "share_of_atoms": 0.5, "formation_energy_eV_per_atom": -0.211, "structure_is_from": "the Materials Project"}, {"formula": "YAu", "space_group": "Cmcm", "share_of_atoms": 0.5, "formation_energy_eV_per_atom": -0.957, "structure_is_from": "the Materials Project"}], "energy_above_that_mixture_meV_per_atom": 19}, "notes_on_the_results": {"notes": ["No lower state came from starting with parallel or opposed spins."]}, "run_times": {"relaxation_and_ground_state": ["The learned potential PET-MAD, first guess at the structure, which DFT may not use (4 atoms): 18 s on 4 vCPUs (Intel Xeon).", "Our DFT code, r²SCAN single point, 9 runs: from 5 s (4 atoms, 7×7×7 k-mesh, light settings) to 18 s (8 atoms, 256 k-points, spin-polarised, light settings) on 4 vCPUs (AMD EPYC), summing to 78 s.", "Our DFT code, r²SCAN relaxation, 2 runs (4 atoms, 4 steps): 8 s (432 k-points) and 18 s (14×14×14 k-mesh) on 4 vCPUs (AMD EPYC).", "Our DFT code, r²SCAN single point with band energies (4 atoms, 8×8×8 k-mesh, bands at 108 k-points): 10 s on 4 vCPUs (AMD EPYC).", "Our DFT code, r²SCAN single point with density of states (4 atoms, 12×12×12 k-mesh): 11 s on 4 vCPUs (AMD EPYC).", "Our DFT code, r²SCAN+SOC single point with density of states (4 atoms, 12×12×12 k-mesh): 11 s on 16 vCPUs (AMD EPYC).", "Together these used 12 vCPU-minutes."]}}